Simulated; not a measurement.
{"formula": "Ni3ZnSi2", "space_group": "P6/mmm", "property": "Bader charges", "method": {"name": "r²SCAN, with Bader's analysis of the density", "program": "our DFT code", "known_error": "In our tests on over 100 crystals, our DFT code's and VASP's mean charges of an element differed by 0.01 e in the median, and by about 0.3 e at most, in perchlorates, where our DFT code's match a calculation with all the electrons."}, "notes": ["A Bader charge is not an oxidation state: in a salt it's usually smaller, and in an alloy it also counts how the atoms share the space.", "Our own script averages the atoms' charges, and gives any maximum of the density on a bond between two like atoms of a non-metal or metalloid to those atoms.", "Electrons between the atoms, as in an electride, count as an atom's unless the density has a maximum there."], "values": {"mean_charges_e": {"Ni": -0.43, "Zn": 0.43, "Si": 0.44}, "mean_basin_volumes_Å3": {"Ni": 12.1, "Zn": 14.2, "Si": 13.3}}, "structure": {"cell": {"a": 4.917, "c": 3.685}, "sites": [["Ni", "3f", 0.5, 0, 0], ["Zn", "1a", 0, 0, 0], ["Si", "2d", "1/3", "2/3", 0.5]], "relaxed_in": "r²SCAN", "starting_structure": "a calculated one from the Alexandria database"}, "ground_state": {"method": "r²SCAN", "program": "our DFT code", "energy_above_hull_meV_per_atom": 31, "magnetic_order": "none"}, "notes_on_the_results": {"notes": ["The remaining notes are on the crystal's structure and ground state.", "Another structure of this formula, one from the Materials Project in space group P1, lies 16 meV per atom below the crystal."]}, "run_times": {"this_property": ["Our DFT code, r²SCAN single point with Bader charges (6 atoms, 1,400 k-points): 14 s on 4 vCPUs (AMD EPYC)."]}}